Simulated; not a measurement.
{"formula": "In3AsP2", "space_group": "Cc", "property": "point defect", "of": {"defect": "Ge on P's site", "site": ["P", "4a", 0.3819, 0.2517, 0.6285]}, "method": {"name": "r²SCAN+rVV10 supercell at one k-point, searched from several starting structures in PBEsol, corrected for its size, and set against HSE06's band edges", "program": "VASP 6.6.1, with our DFT code for the band edges and the permittivity, and pydefect 0.10.1 for the correction", "known_error": "Twenty-four acceptors' levels were 0.26 eV from measured ones on average, and mostly too deep; formation energies were 0.5 eV off for Schottky and Frenkel pairs, nearly all in halides, and a like calculation of neutral oxygen vacancies was 0.8 eV off."}, "notes": ["Only the nearest neighbours are listed, so longer bonds may be left out."], "caution": "The crystal's structure or ground state is in some doubt; see the notes after the results.", "structure": {"cell": {"a": 7.286, "b": 12.624, "c": 7.284, "beta": 109.45}, "sites": [["In", "4a", 0, 0.083, 0], ["In", "4a", 0.0097, 0.2459, 0.5008], ["In", "4a", 0.0118, 0.4124, 0.0086], ["As", "4a", 0.3821, 0.0842, 0.1275], ["P", "4a", 0.3819, 0.2517, 0.6285], ["P", "4a", 0.3825, 0.417, 0.1282]], "relaxed_in": "r²SCAN+rVV10", "starting_structure": "a calculated one from the Alexandria database"}, "values": {"host_band_gap_eV": 1.07, "stable_charges": [0, -1], "transition_levels": [{"charges": "0/-1", "above_valence_band_eV": 0.03, "below_conduction_band_eV": 1.04, "kind": "shallow acceptor"}], "formation_energy_with_fermi_level_at_valence_band_top_eV": {"0": 1.16, "-1": 1.19}, "formation_energy_with_fermi_level_in_mid_gap_eV": 0.66, "growth_for_these_energies": {"favours_the_defect": "most", "chemical_potentials_from_elements_at_0_K_eV": {"Ge": 0.0, "P": -0.7}, "in_equilibrium_with": ["elemental Ge", "elemental In", "solid InAs from the Materials Project"]}}, "ground_state": {"method": "r²SCAN+rVV10", "program": "our DFT code", "energy_above_hull_meV_per_atom": 2, "magnetic_order": "none"}, "notes_on_the_results": {"notes": ["Charges from +1 to −3 were calculated, in a supercell of 48 atoms whose images lie 11.1 Å apart. There, at one mean-value k-point, away from Γ, VASP relaxed 13 defect structures with PBEsol, and then, with r²SCAN+rVV10, the best at each charge that the defect held. A relaxation stops, often at its first step in the second functional, once it is predicted to gain under 4 meV more in the first or 8 meV in the second, and that gain is counted. One that runs out of steps may have up to 50 meV left. The size correction (after Kumagai and Oba) uses a static permittivity of 13.4. Of two sites it is on the one that is lowest at a charge of −1, by 0.00 eV in PBEsol. Its other charges were started only there, and on another site its levels may differ.", "Aligned by the mean electrostatic potential, HSE06's valence-band top lies 0.20 eV below r²SCAN+rVV10's, and its conduction-band bottom 0.13 eV above r²SCAN+rVV10's, whose gap is 0.74 eV with the supercell's settings. Unless it is said below, a deep level stays put while those edges move, so its depth changes by that edge's shift.", "The level (0/−1) is shallow: no deeper state of its hole was found by a search that began in PBEsol, and a hydrogen-like model with a calculated band mass of 0.35 free-electron masses binds it by roughly 0.027 eV.", "At a charge of −1, it has 4 In at 2.55 Å, where P had 4 In at 2.55 Å.", "These energies put the crystal 2 meV per atom above its competing phases of other formulas, which is within the functional's error, so it is taken as level with them, which narrows the chemical potentials' range or fixes them.", "The remaining notes are on the crystal's structure and ground state.", "At its size, the gap in r²SCAN+rVV10 is typically 20 to 40% too narrow, by our tests, and can be under half the real one."]}, "run_times": {"this_property": ["Our DFT code, r²SCAN single point, 2 runs (12 atoms): 7 s (36 k-points) and 27 s (5×5×5 k-mesh) on 4 vCPUs.", "Our DFT code, r²SCAN single point with band energies, 2 runs (12 atoms): 12 s (4×4×4 k-mesh, bands at 4 k-points) and 39 s (80 k-points, bands at 129 k-points) on 4 vCPUs.", "Our DFT code, r²SCAN single point with band energies (12 atoms, 80 k-points, bands at 5 k-points): 8 s on 16 vCPUs (Intel Xeon).", "Our DFT code, HSE06 single point (12 atoms, 60 k-points): 3.5 min on 16 vCPUs (Intel Xeon).", "Our DFT code, r²SCAN DFPT Γ-point phonons, permittivity and Born charges with their ground state (12 atoms, 5×5×5 k-mesh, further k-points of its own for the field's response): 2.0 min on 16 vCPUs (AMD EPYC).", "pydefect, finite-size charge corrections, 12 runs: 1 to 3 s each on 4 vCPUs, summing to 25 s.", "Its runs, timed or not, include those on the perfect crystal, and any on an element, but not those behind its hull of competing phases."]}}